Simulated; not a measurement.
{"material": "amorphous Si₇₉Al₁₃P₈ oxide", "family": "silicate glasses and oxynitrides", "design": {"base": "Si", "second": "Al", "second_percent": 13, "third": "P", "third_percent": 8, "fourth": null, "fourth_percent": 0, "nitrogen": 0}, "nominal_atomic_percent": {"Al": 4.37, "O": 66.39, "P": 2.69, "Si": 26.55}, "method": "One cell of this glass, which learned potentials quenched from the melt and DFT then relaxed. One cell's values scatter about the glass's. Springs kept the hot anions from pairing. So fast a quench leaves more disorder than a real glass has, and the composition may really crystallise or unmix. VASP then calculated the cells in r²SCAN+rVV10 at one k-point, without spin. A cell counts as relaxed if no force is over 0.15 eV/Å. A learned potential proposes how the ions follow a strain or a field, and directions in which it slides are pinned. That can leave one cell's modulus a fifth too high. The moduli are Voigt's averages, an upper bound. Neighbours are counted within 1.32 times the cation's usual distance to its three nearest anions, and their means are over the cations. The mean bond length averages each kind of bond's median. The formation energy is from the elements' crystals and molecules, whose runs had their own cutoff and k-meshes, with no correction. The electrons' responses are plain r²SCAN's. The spectrum is of independent electrons on a finer mesh, with the empty bands raised by HSE06's shift. Tauc's line is fitted where α is 30,000 to 200,000 per cm, and no gap is given where it ends well below the cells' lowest transitions. The index is at 633 nm, from ε∞ in a finite field, with that spectrum's dispersion.", "check_against_measurements": {"summary": "Against measurements on dense films and bulk glasses of oxides and oxynitrides, this method's mean error, and its root-mean-square error in a change, were: density 1% low and 5% (45 cases); Young's modulus 18% low and 21% (29 cases); index 1% high and 3% (34 cases); dielectric constant κ 3% low and 37% (76 cases); Tauc gap 13% low and 23% (31 cases, and 1 with no value). Over amorphous materials of all sorts, they were 1% high and 2% for 50 bond lengths, and 1% high and 13% for 53 coordination numbers. No formation energy or thermal conductivity was compared.", "properties": {"density": {"bar": "met", "least_change_taken_as_resolved": "12%"}, "Young's modulus": {"bar": "missed, with an error in a change of 21% (23% among films), against a bar of 11% and 64% for predicting no change", "least_change_taken_as_resolved": "26%"}, "refractive index": {"bar": "missed, with an error in a change of 4.1% among films, against a bar of 3.5% and 19% for predicting no change", "least_change_taken_as_resolved": "7%"}, "dielectric constant κ": {"bar": "missed, with an error in a change of 37% (45% among films), against a bar of 15% and 90% for predicting no change", "least_change_taken_as_resolved": "57%"}, "Tauc gap": {"bar": "missed, with an error in a change of 23%, against a bar of 9% and 39% for predicting no change", "least_change_taken_as_resolved": "26%"}, "mean bond length": {"bar": "missed, with an error in a change of 2.7% among films, against a bar of 2% and 22% for predicting no change", "least_change_taken_as_resolved": "4%"}, "mean coordination number": {"bar": "missed, with an error in a change of 13% (15% among films), against a bar of 10% and 69% for predicting no change", "least_change_taken_as_resolved": "17%"}}}, "atoms_in_the_cell": {"Al": 4, "O": 65, "P": 2, "Si": 27}, "density_g_per_cm3": 2.299, "youngs_modulus_gpa": 66.024, "mean_coordination": 4.0, "mean_bond_length_angstrom": 1.63, "formation_energy_ev_per_atom": -2.94, "bulk_modulus_gpa": 33.62, "shear_modulus_gpa": 28.15, "failures": [], "structure_from_the_learned_potential": {"cubic_cell_side_angstrom": 11.279, "positions_angstrom": {"Al": [[7.477, 6.401, 5.551], [5.48, 10.449, 2.45], [8.276, 10.125, 3.756], [5.134, 9.938, 7.434]], "O": [[6.58, 9.447, 6.509], [1.396, 5.924, 3.869], [4.112, 3.418, 4.022], [4.322, 9.099, 5.875], [8.521, 9.88, 8.076], [1.047, 10.63, 9.024], [2.046, 10.273, 2.117], [7.625, 3.515, 8.611], [8.497, 2.663, 10.903], [8.396, 8.584, 0.354], [7.443, 10.705, 10.261], [10.724, 4.592, 2.889], [3.427, 5.836, 8.309], [1.012, 4.967, 7.795], [10.234, 2.204, 4.477], [8.087, 5.55, 4.144], [3.435, 4.281, 10.42], [6.953, 10.43, 1.586], [8.64, 3.12, 6.305], [0.647, 8.963, 11.048], [4.951, 8.863, 8.717], [8.815, 10.011, 5.395], [10.744, 4.601, 5.426], [1.524, 3.364, 4.346], [5.778, 8.922, 11.234], [6.169, 7.424, 4.812], [8.693, 8.649, 2.971], [8.855, 1.181, 8.783], [5.875, 4.9, 2.808], [2.312, 7.148, 6.387], [10.991, 9.353, 7.184], [2.204, 9.738, 6.983], [4.435, 3.017, 1.513], [10.289, 3.478, 9.095], [4.682, 6.725, 10.364], [7.618, 6.506, 1.728], [1.088, 5.59, 1.261], [10.049, 4.539, 0.431], [2.359, 1.597, 1.859], [6.897, 5.133, 6.597], [1.592, 2.795, 9.168], [4.605, 0.535, 1.628], [3.432, 5.319, 2.261], [9.963, 2.203, 1.752], [4.157, 2.55, 8.558], [3.402, 2.112, 6.081], [2.334, 7.698, 2.108], [11.267, 2.627, 6.928], [0.162, 0.54, 2.924], [3.463, 1.724, 10.925], [4.302, 9.265, 2.881], [6.338, 10.109, 4.05], [8.009, 3.894, 1.98], [8.389, 7.584, 6.497], [8.781, 0.384, 3.207], [4.846, 0.319, 7.378], [2.968, 4.689, 6.039], [2.176, 8.918, 4.408], [6.008, 2.63, 6.697], [10.172, 6.954, 1.57], [1.389, 8.212, 8.722], [3.217, 8.898, 10.63], [2.082, 6.56, 10.466], [9.995, 10.576, 10.191], [0.747, 0.285, 0.266]], "P": [[0.956, 9.495, 7.923], [3.748, 1.691, 1.174]], "Si": [[9.107, 3.312, 0.964], [5.84, 8.924, 5.092], [2.346, 5.677, 7.132], [2.727, 9.047, 2.88], [4.485, 4.202, 2.685], [8.709, 10.927, 9.27], [0.257, 10.453, 10.493], [3.119, 2.852, 9.72], [7.203, 9.668, 0.202], [0.449, 4.611, 4.151], [10.158, 3.105, 5.801], [0.401, 3.486, 8.253], [10.024, 1.344, 3.126], [7.259, 3.653, 7.021], [10.784, 5.467, 1.511], [2.705, 8.619, 5.879], [8.837, 2.727, 9.324], [2.954, 3.354, 5.14], [7.454, 5.233, 2.724], [1.828, 8.137, 10.313], [4.707, 8.355, 10.206], [8.33, 9.168, 6.638], [1.255, 0.338, 1.805], [4.643, 1.887, 7.148], [8.72, 7.7, 1.701], [2.075, 6.148, 2.397], [3.426, 5.814, 9.916]]}}, "structure_relaxed_by_dft": {"cubic_cell_side_angstrom": 11.244, "positions_angstrom": {"Al": [[7.466, 6.382, 5.527], [5.469, 10.411, 2.437], [8.244, 10.102, 3.735], [5.123, 9.89, 7.417]], "O": [[6.567, 9.4, 6.493], [1.402, 5.905, 3.846], [4.083, 3.384, 3.996], [4.313, 9.058, 5.858], [8.502, 9.838, 8.06], [1.053, 10.615, 8.997], [2.055, 10.248, 2.1], [7.576, 3.522, 8.595], [8.464, 2.622, 10.871], [8.375, 8.563, 0.341], [7.406, 10.684, 10.222], [10.666, 4.601, 2.887], [3.426, 5.81, 8.294], [1.011, 4.946, 7.785], [10.185, 2.216, 4.462], [8.093, 5.521, 4.138], [3.405, 4.258, 10.409], [6.954, 10.414, 1.593], [8.603, 3.127, 6.302], [0.621, 8.95, 11.017], [4.928, 8.824, 8.703], [8.788, 10.001, 5.375], [10.708, 4.604, 5.427], [1.498, 3.346, 4.335], [5.752, 8.909, 11.228], [6.162, 7.391, 4.78], [8.674, 8.624, 2.961], [8.803, 1.188, 8.717], [5.865, 4.884, 2.834], [2.301, 7.123, 6.373], [10.952, 9.352, 7.165], [2.196, 9.717, 6.953], [4.459, 2.995, 1.5], [10.242, 3.469, 9.07], [4.66, 6.699, 10.37], [7.61, 6.476, 1.722], [1.088, 5.529, 1.241], [9.993, 4.529, 0.422], [2.375, 1.61, 1.868], [6.856, 5.137, 6.579], [1.573, 2.762, 9.154], [4.594, 0.515, 1.61], [3.435, 5.295, 2.228], [9.964, 2.203, 1.741], [4.136, 2.544, 8.527], [3.376, 2.078, 6.055], [2.327, 7.666, 2.069], [11.23, 2.608, 6.91], [0.184, 0.547, 2.939], [3.459, 1.701, 10.892], [4.301, 9.22, 2.873], [6.325, 10.081, 4.037], [7.973, 3.859, 1.977], [8.395, 7.558, 6.459], [8.763, 0.387, 3.184], [4.838, 0.304, 7.35], [2.963, 4.663, 6.022], [2.167, 8.883, 4.38], [5.977, 2.624, 6.667], [10.163, 6.95, 1.546], [1.387, 8.203, 8.694], [3.196, 8.878, 10.619], [2.054, 6.539, 10.433], [9.96, 10.596, 10.167], [0.76, 0.313, 0.268]], "P": [[0.953, 9.48, 7.897], [3.756, 1.682, 1.167]], "Si": [[9.075, 3.289, 0.958], [5.826, 8.889, 5.07], [2.344, 5.654, 7.118], [2.721, 9.01, 2.852], [4.482, 4.18, 2.672], [8.674, 10.907, 9.235], [0.257, 10.446, 10.463], [3.103, 2.833, 9.697], [7.183, 9.651, 0.204], [0.437, 4.608, 4.141], [10.119, 3.104, 5.793], [0.396, 3.47, 8.238], [10.007, 1.345, 3.117], [7.215, 3.656, 7.003], [10.747, 5.451, 1.494], [2.693, 8.591, 5.854], [8.792, 2.722, 9.291], [2.932, 3.329, 5.121], [7.442, 5.207, 2.723], [1.806, 8.118, 10.292], [4.686, 8.328, 10.199], [8.321, 9.142, 6.614], [1.268, 0.353, 1.807], [4.618, 1.872, 7.123], [8.705, 7.679, 1.686], [2.073, 6.113, 2.368], [3.408, 5.792, 9.904]]}}, "run_times": ["melt and quench on the learned potential PET-MAD-S 1.6 (with VASP's single points, to correct its pressure), 6 runs (98 to 104 atoms): 7,483 to 10,405 s each on 4 vCPUs (AMD EPYC).", "r²SCAN+rVV10 relaxation in VASP, 6 runs (98 to 104 atoms): 229 to 712 s each on 16 vCPUs (AMD EPYC, Intel Xeon).", "r²SCAN response to a field in VASP, 4 runs (98 to 104 atoms): 1,008 to 1,973 s each on 16 vCPUs (AMD EPYC).", "r²SCAN response to a field in VASP (again, by damped steps, as the Born charges had missed their sum rule), 3 runs (98 to 104 atoms): 1,876 to 5,935 s each on 16 vCPUs (AMD EPYC).", "r²SCAN+rVV10 force constants in VASP, 4 runs (98 to 104 atoms): 427 to 773 s each on 16 vCPUs (AMD EPYC, Intel Xeon).", "r²SCAN+rVV10 elastic constants in VASP, 6 runs (98 to 104 atoms): 957 to 1,142 s each on 16 vCPUs (AMD EPYC, Intel Xeon).", "HSE06 levels in VASP, 4 runs (98 to 104 atoms): 97 to 270 s each on 16 vCPUs (AMD EPYC, Intel Xeon).", "r²SCAN optical spectrum in VASP, 4 runs (98 to 104 atoms): 408 to 690 s each on 16 vCPUs (AMD EPYC, Intel Xeon)."]}